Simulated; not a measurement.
{"property": "core-level binding energies and their shifts (XPS)", "surface": "amorphous Al₂O₃ with 7.2 F per nm²", "species": "XeF2 (xenon difluoride), after a reaction on the surface. It is split into Xe (with no bond to the surface) and 2 × F (bonded to the surface's Al). Within the adsorbate 2 Xe–F bonds opened. Within the slab 2 Al–O bonds opened and 2 Al–O and 1 O–O bonds formed.", "structure_from": "r²SCAN+rVV10 in our DFT code relaxed it, after a search with a learned potential. That search was for the whole adsorbate and met this product on the way, so other products may lie lower, and the barrier to it wasn't calculated. In that functional it lies at -3.10 eV from the clean slab and the free adsorbate.", "series": ["Core levels of the products of the adsorption of fluorinating gases on amorphous Al₂O₃ with 7.2 F per nm², changing the gas"], "slab": "The slab was cut from a glass that the learned potential PET-MAD-S 1.6 quenched from the melt, and that r²SCAN+rVV10 relaxed to zero stress. Its lower part is held, and carries three split water molecules. That potential placed the water, and annealed the slab, and r²SCAN+rVV10 then chose among several forms. The top's F atoms took the places of the hydroxyls from four split water molecules. Here its cell has 36 Al, 53 O, 10 F, 6 H and Xe in all, on 1.11 nm², which makes 0.90 of the added species per nm². This is one patch of 1.1 nm² of one glass, whose sites differ from each other and from other patches'. The clean face is metastable, as a rearranged form of a slab of 103 atoms lies about 1.2 eV lower in r²SCAN+rVV10.", "definition": "A binding energy is the energy that takes one electron out of that atom's core shell, with the other electrons relaxed and the nuclei held, as in the main line of an X-ray photoelectron spectrum (XPS). It counts from the clean face's vacuum level, with the substrate's own lines held where they are on the clean face, as spectra are aligned in practice. A measured spectrum counts from the sample's Fermi level, and so lies several eV lower, so it's the distances between the lines here, the substrate's included, that compare with one. A shift is this line less the other, so that a positive one is a higher binding energy. Its initial-state part is the change in the depth of the shell's Kohn–Sham level without a hole, and its final-state part is the rest, which is negative where the hole is better screened. Satellites, multiplets and vibrations are left out.", "method": "Plane-wave PAW DFT in VASP 6.6.1, in r²SCAN, HSE06 and PBEsol, all on that one structure, with a cutoff of 450 eV, real-space projectors, Gaussian smearing of 0.05 eV, the Γ point, and the Coulomb kernel cut off across the vacuum. The PAW files are Al_GW, O, F, H and Xe_GW. Each energy is the difference of two self-consistent total energies, with and without the hole (ΔSCF). The hole is spherical and has no spin, and the rest of the core is frozen. The runs have no spin. The electron leaves the slab. Our own classical correction turns the thin slab, with a hole in every cell, into a thick solid with one hole. It treats the hole as a charge in a layered dielectric (after Komsa and Pasquarello, Phys. Rev. Lett. 110, 095505, 2013), whose permittivity is the slab's own answer to a field in r²SCAN. With a hole the bands' fillings are held, with few or no empty bands, so VASP's warnings of too few bands and of their order are expected. The energy is minimised until a step gains under 3 meV, or for at most 16 steps (twice, if those still gain over 30), in PBEsol from the ground state's orbitals, and then in each other functional from the last one's. That aims at the state which grows out of the ground state, though where the hole pulls an empty level down, electrons can drift into it. Charges are Bader's, from critic2, and count the hole's own. They're only a rough guide to a shift, since a hole makes its atom's basin swell, and the border between two atoms of one element moves easily. So a species' gain of Bader electrons overstates what the hole draws from the slab, most of all where its atom is bonded to the surface. A bond here is a distance within about 0.4 Å of the sum of two covalent radii.", "scale": "The calculation gives only differences, so each functional is made to match one measured line of each element, which no shift depends on: F 1s at 694.31 eV in HF gas (as given by Beach, 1985); Xe 3d5/2 at 676.7 eV in Xe gas (as given by Schippers et al., 2014); Al 2p3/2 at 72.7 eV from the Fermi level in aluminium (as given by Preobrajenski et al., 2021), with HSE06 made to match r²SCAN on AlCl3 gas instead; O 1s at 539.9 eV in H2O gas (as given by Ozaki et al., 2016). ", "known_errors": "Our lab check was on OH, water and small molecules on oxides, half of them on TiO₂. r²SCAN missed 14 measured shifts between two lines of one element in one sample by 0.30 eV on average, or 11% of their mean size (HSE06 by 0.31 eV and PBEsol by 0.29 eV), and by 1.1 at most, and had the right sign in 14 of the 14 of 0.2 eV or more. It missed 4 distances between lines of unlike elements by 0.34 eV on average, or 0.16% (HSE06 by 0.26 eV and PBEsol by 0.53 eV), and by 0.5 at most. That met our own marks. It had no case like this one, with such a species on this sort of substrate, so these values' errors may be larger. The scale of Al is set in a metallic crystal, and carries over to other materials less well. On such scales r²SCAN's binding energies of gases were off from measurements by -0.1 to +0.1 eV for Sn, -1.2 to -0.3 eV for Ti, -1.1 to -0.3 eV for Cr, +0.3 to +0.4 eV for Fe and +0.2 to +0.9 eV for Co (at most 0.3%), and no other element was tested. A distance between such a line and another element's has that error too, and shifts between like compounds should be surer. On the molecules by which we chose the PAW files, r²SCAN's shifts differed on average from those of all-electron PySCF, whose whole core relaxes, by 0.03 eV for F (3%; 8 molecules; 0.01 eV in the final-state part alone), 0.04 eV for Xe (1%; 2 molecules; 0.05 eV in the final-state part alone), 0.15 eV for Al (6%; 6 molecules; 0.09 eV in the final-state part alone) and 0.03 eV for O (2%; 8 molecules; 0.05 eV in the final-state part alone). In tests on a few insulators and semiconductors, a line moved by 0.03 eV on average and 0.16 at most with the holes twice as far apart, at the same coverage (21 holes, in PBEsol); by 0.03 eV on average and 0.10 at most with a thicker slab (9 holes, in PBEsol); by 0.01 eV on average and 0.08 at most with a finer k-mesh (15 holes, in PBEsol); by 0.03 eV on average and 0.13 at most with a cutoff of 600 eV and exact projectors (9 holes, in r²SCAN). Between our thin slabs of one compound, the distance of the substrate's own lines from each other varies by up to about 0.4 eV (0.7 in SrTiO₃). No shift of a surface species from a free molecule was checked against measurements, and such a one also has the error of the face's vacuum level. The lines are for this coverage, and include the field of the species in the other cells. In three PBEsol tests outside metals, a quarter of the coverage moved a line by 0.14 to 0.37 eV, or 14 to 27% of the species' change to the vacuum level. A line also depends on its structure: bonds 0.02 Å shorter moved one molecule's Hf 4f by 0.22 eV.", "not_calculated": "The lines of 2 further sorts of atom in or beside the species.", "substrate": {"about": "Its own lines are of a hole on one atom near the clean slab's middle, which is only 5 Å under its outermost atoms, moved by their initial-state shifts to the mean of that element's atoms there.", "binding_energy_eV": {"Al 2p3/2": {"r²SCAN": 81.18, "HSE06": 81.2, "PBEsol": 80.92}, "O 1s": {"r²SCAN": 537.72, "HSE06": 537.72, "PBEsol": 537.74}}, "standard_deviation_of_those_atoms'_levels_in_r²SCAN_eV": {"Al": 0.41, "O": 0.36}, "electronic_permittivity_in_the_slab's_middle_in_r²SCAN": 2.8, "change_of_the_vacuum_level_from_the_clean_face's_in_r²SCAN_eV": 0.36}, "lines": [{"line": "F 1s", "atom": "F1", "which_is": "F, bonded to 2 Al of the surface", "atoms_like_it_with_itself": 1, "bond_lengths_ang": {"surface Al": [1.76, 1.78]}, "height_over_the_clean_face's_outermost_heavy_atom_ang": -2.3, "binding_energy_eV": {"r²SCAN": 694.92, "HSE06": 694.9, "PBEsol": 694.7}, "shifts": [{"from": "free XeF2's F bonded to Xe", "eV": {"r²SCAN": 3.58, "HSE06": 3.68, "PBEsol": 3.23}, "initial-state_part_in_r²SCAN_eV": 3.44, "final-state_part_in_r²SCAN_eV": 0.14}], "in_r²SCAN": {"bader_charge_without_and_with_the_hole_e": [-0.88, -0.05], "species'_gain_of_bader_electrons_with_the_hole": 0.14, "correction_for_the_hole's_images_already_included_eV": 2.66}}, {"line": "Xe 3d5/2", "atom": "Xe2", "which_is": "Xe (which has no bond to the surface)", "atoms_like_it_with_itself": 1, "height_over_the_clean_face's_outermost_heavy_atom_ang": 0.9, "binding_energy_eV": {"r²SCAN": 675.88, "HSE06": 675.87, "PBEsol": 675.81}, "shifts": [{"from": "free XeF2's Xe bonded to 2 F", "eV": {"r²SCAN": -3.74, "HSE06": -3.96, "PBEsol": -3.67}, "initial-state_part_in_r²SCAN_eV": -3.06, "final-state_part_in_r²SCAN_eV": -0.68}], "in_r²SCAN": {"bader_charge_without_and_with_the_hole_e": [0.02, 0.98], "species'_gain_of_bader_electrons_with_the_hole": 0.06, "correction_for_the_hole's_images_already_included_eV": 3.12}}, {"line": "F 1s", "atom": "F3", "which_is": "F, bonded to Al of the surface", "atoms_like_it_with_itself": 1, "bond_lengths_ang": {"surface Al": [1.65]}, "height_over_the_clean_face's_outermost_heavy_atom_ang": 0.3, "binding_energy_eV": {"r²SCAN": 690.67, "HSE06": 690.64, "PBEsol": 690.67}, "shifts": [{"from": "free XeF2's F bonded to Xe", "eV": {"r²SCAN": -0.67, "HSE06": -0.58, "PBEsol": -0.8}, "initial-state_part_in_r²SCAN_eV": -1.12, "final-state_part_in_r²SCAN_eV": 0.45}], "in_r²SCAN": {"bader_charge_without_and_with_the_hole_e": [-0.85, 0.02], "species'_gain_of_bader_electrons_with_the_hole": 0.13, "correction_for_the_hole's_images_already_included_eV": 2.97}}, {"line": "Al 2p3/2", "atom": "Al4", "which_is": "surface Al bonded to F and 3 O, and to F of the species", "atoms_like_it_with_itself": 1, "bond_lengths_ang": {"F": [1.79], "O": [1.86, 1.94, 2.09], "species F": [1.65]}, "height_over_the_clean_face's_outermost_heavy_atom_ang": -1.3, "binding_energy_eV": {"r²SCAN": 81.57, "HSE06": 81.6, "PBEsol": 81.26}, "shifts": [{"from": "the substrate's own line", "eV": {"r²SCAN": 0.39, "HSE06": 0.41, "PBEsol": 0.34}, "initial-state_part_in_r²SCAN_eV": -0.05, "final-state_part_in_r²SCAN_eV": 0.44}], "in_r²SCAN": {"bader_charge_without_and_with_the_hole_e": [2.52, 2.99], "correction_for_the_hole's_images_already_included_eV": 2.76}}, {"line": "Al 2p3/2", "atom": "Al5", "which_is": "surface Al bonded to 3 O and F, and to F of the species", "atoms_like_it_with_itself": 1, "bond_lengths_ang": {"O": [1.71, 1.81, 1.86], "F": [1.75], "species F": [1.78]}, "height_over_the_clean_face's_outermost_heavy_atom_ang": -3.2, "binding_energy_eV": {"r²SCAN": 82.21, "HSE06": 82.27, "PBEsol": 81.85}, "shifts": [{"from": "the substrate's own line", "eV": {"r²SCAN": 1.03, "HSE06": 1.07, "PBEsol": 0.93}, "initial-state_part_in_r²SCAN_eV": 0.73, "final-state_part_in_r²SCAN_eV": 0.3}], "in_r²SCAN": {"bader_charge_without_and_with_the_hole_e": [2.52, 3.04], "correction_for_the_hole's_images_already_included_eV": 2.58}}, {"line": "O 1s", "atom": "O6", "which_is": "surface O bonded to O and 3 Al", "atoms_like_it_with_itself": 1, "bond_lengths_ang": {"O": [1.53], "Al": [1.86, 2.06, 2.17]}, "height_over_the_clean_face's_outermost_heavy_atom_ang": -3.6, "doubt": "Its energy was slow to settle, probably as electrons drifted into a level that the hole pulls down. So every functional's value may include some or all of that transfer, and a measured line may be split, or lie higher. ", "binding_energy_eV": {"r²SCAN": 539.33, "HSE06": 539.59, "PBEsol": 539.26}, "shifts": [{"from": "the substrate's own line", "eV": {"r²SCAN": 1.61, "HSE06": 1.87, "PBEsol": 1.52}, "initial-state_part_in_r²SCAN_eV": 2.26, "final-state_part_in_r²SCAN_eV": -0.65}], "in_r²SCAN": {"bader_charge_without_and_with_the_hole_e": [-0.93, -0.58], "correction_for_the_hole's_images_already_included_eV": 2.52}}, {"line": "Al 2p3/2", "atom": "Al7", "which_is": "surface Al bonded to 3 O, and to F of the species", "atoms_like_it_with_itself": 1, "bond_lengths_ang": {"O": [1.71, 1.77, 1.82], "species F": [1.76]}, "height_over_the_clean_face's_outermost_heavy_atom_ang": -2.8, "binding_energy_eV": {"r²SCAN": 82.19, "HSE06": 82.22, "PBEsol": 81.91}, "shifts": [{"from": "the substrate's own line", "eV": {"r²SCAN": 1.01, "HSE06": 1.03, "PBEsol": 0.98}, "initial-state_part_in_r²SCAN_eV": 0.72, "final-state_part_in_r²SCAN_eV": 0.29}], "in_r²SCAN": {"bader_charge_without_and_with_the_hole_e": [2.49, 2.97], "correction_for_the_hole's_images_already_included_eV": 2.6}}, {"line": "Al 2p3/2", "atom": "Al8", "which_is": "surface Al bonded to 6 O", "atoms_like_it_with_itself": 1, "bond_lengths_ang": {"O": [1.83, 1.85, 1.92, 1.94, 1.94, 1.98]}, "height_over_the_clean_face's_outermost_heavy_atom_ang": -5.5, "binding_energy_eV": {"r²SCAN": 80.89, "HSE06": 80.89, "PBEsol": 80.58}, "shifts": [{"from": "the substrate's own line", "eV": {"r²SCAN": -0.29, "HSE06": -0.3, "PBEsol": -0.34}, "initial-state_part_in_r²SCAN_eV": -0.14, "final-state_part_in_r²SCAN_eV": -0.15}], "in_r²SCAN": {"bader_charge_without_and_with_the_hole_e": [2.52, 2.97], "correction_for_the_hole's_images_already_included_eV": 2.48}}], "agreement_of_the_functionals": {"shifts_whose_sign_they_agree_on": 8, "shifts_whose_sign_they_disagree_on": 0, "their_mean_span": "0.20 eV, or 13% of the shifts' mean size"}, "clean_face's_top_atoms'_binding_energies_in_r²SCAN_eV": ["F bonded to 2 Al, 0.0 Å deep: 692.31", "F bonded to 2 Al, 1.3 Å deep: 693.33", "Al bonded to 2 F and 2 O, 1.0 Å deep: 81.18", "Al bonded to 2 F and 2 O, 2.4 Å deep: 81.94", "O bonded to 3 Al, 2.1 Å deep: 537.58", "O bonded to 3 Al, 2.3 Å deep: 538.76", "F bonded to Al, 0.5 Å deep: 690.53", "F bonded to Al, 1.5 Å deep: 691.86", "Al bonded to 2 F and 3 O, 1.5 Å deep: 81.08", "Al bonded to F and 4 O, 2.0 Å deep: 82.10", "Al bonded to 4 O and 2 F, 2.7 Å deep: 81.97", "Al bonded to 4 O, 2.9 Å deep: 80.53", "Al bonded to 4 O, 2.7 Å deep: 81.53"], "structure": {"about": "In Å, with z along the outward normal. The atoms with lines are numbered, and the rest of the species and the slab's nearest atoms follow.", "cell_ang": [[10.363, 0.0, 0.0], [-0.074, 10.699, 0.0], [0.0, 0.0, 22.0]], "atoms": ["F1 0.00 0.00 0.00", "Xe2 1.58 -0.58 3.20", "F3 4.27 1.94 2.67", "Al4 4.58 2.01 1.05", "Al5 0.63 -1.42 -0.87", "O6 2.38 -1.00 -1.32", "Al7 -0.69 1.54 -0.50", "Al8 1.13 1.18 -3.19", "O 1.29 -0.53 -2.29", "O -0.70 -2.33 -1.44", "O -2.39 1.65 -0.26", "F 1.34 -2.62 0.20", "O -0.41 1.85 -2.21", "F 6.10 2.96 1.08", "O 0.58 2.70 0.08", "O 2.33 2.08 -2.15", "O -0.15 0.29 -4.17", "O 3.21 1.00 0.31", "O 1.22 2.86 -4.12", "O 3.60 3.40 0.13", "O 2.25 0.40 -4.62", "Al 4.07 -0.39 -0.31", "O 5.65 0.27 0.61", "Al 2.87 -3.06 -0.82", "O 3.87 -2.02 0.28", "O 5.76 2.19 -1.35", "Al 3.00 3.08 -3.61", "Al 2.33 2.32 -0.43", "F -2.53 -0.74 -0.84", "O 1.61 -3.80 -2.11", "O 4.04 -3.10 -2.31", "O 5.18 -0.48 -1.69"]}, "run_times": ["the ground state of a slab in VASP, in PBEsol and then r²SCAN and then HSE06, with its answer to a field (106 atoms): 1,024 s on 16 vCPUs (AMD EPYC).", "a core hole of a slab in VASP, in PBEsol and then r²SCAN and then HSE06, 8 runs (106 atoms): 288 to 935 s each on 16 vCPUs (AMD EPYC, Intel Xeon)."]}